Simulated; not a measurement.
{"formula": "Lu5Ge3", "space_group": "P6_3/mcm", "property": "relaxed structure and ground state", "method": {"name": "rVV10", "program": "VASP 6.6.1", "in_general": "The crystal is relaxed with density functional theory in VASP, a plane-wave PAW code, using rVV10, a nonlocal van der Waals functional, with spin. DFT starts from a learned potential's guess (PET-MAD or PET-OMat) where that lies near the starting structure, and from the starting structure too where the guess goes far. A few collinear magnetic orders are tried wherever a moment survives, and the relaxation keeps the starting symmetry unless such an order lowers it. All this is at 0 K, for perfectly ordered crystals, without zero-point energy, spin–orbit coupling or a Hubbard U. VASP gives the energies, forces and stresses, and our own optimiser moves the atoms and the cell, with the stress corrected for the finite cutoff."}, "values": {"volume_Å3_per_atom": 23.31, "density_g_per_cm3": 9.73, "formation_energy_eV_per_atom": -0.714, "band_gap_eV": 0.0, "magnetic_order": "none"}, "structure": {"cell": {"a": 8.32, "c": 6.222}, "sites": [["Lu", "4d", "1/3", "2/3", 0], ["Lu", "6g", 0.2395, 0, 0.25], ["Ge", "6g", 0.6056, 0, 0.25]], "relaxed_in": "rVV10", "starting_structure": "a calculated one from the Materials Project", "before_relaxation": {"space_group": "P6_3/mcm", "cell": {"a": 8.233, "c": 6.204}, "sites": [["Lu", "4d", "1/3", "2/3", 0], ["Lu", "6g", 0.2412, 0, 0.25], ["Ge", "6g", 0.6064, 0, 0.25]]}}, "notes_on_the_results": {"notes": ["Relaxed Lu₅Ge₃: space group P6_3/mcm, 16 atoms in the primitive cell, 23.31 Å³ per atom, 9.73 g/cm³", "Neighbours: Lu1 has 6 Ge at 2.99 Å and 8 Lu (2 at 3.11 and 6 at 3.59 Å). Lu2 has 5 Ge (2 at 2.86, 1 at 3.05 and 2 at 3.37 Å) and 10 Lu (2 at 3.45, 4 at 3.59 and 4 at 3.69 Å). Ge has 9 Lu at 2.86 to 3.37 Å. The shortest Ge–Ge distance is 3.57 Å.", "Formation energy: −0.714 eV per atom, from hcp Lu (space group P6_3/mmc) and Ge (space group Fd-3m).", "Magnetism: no moments. No lower state came from starting with parallel spins.", "Band gap (rVV10): none, so it is a metal. The density of states at the Fermi level, averaged over about 0.1 eV, is 0.48 per eV per atom."]}, "run_times": {"this_calculation": ["VASP, rVV10 single point, 4 runs (16 atoms): from 92 s (80 k-points, light settings) to 3.0 min (175 k-points) on 32 vCPUs, summing to 8.8 min.", "The learned potential PET-OMat, finite-difference Hessian to precondition DFT's relaxation (16 atoms): 11 s on 4 vCPUs (AMD EPYC).", "VASP, rVV10 relaxation (16 atoms, 80 k-points, 4 steps): 6.4 min on 32 vCPUs (AMD EPYC).", "VASP, rVV10 single point with band energies (16 atoms, 175 k-points, bands at 64 k-points): 5.2 min on 32 vCPUs (AMD EPYC).", "Together these used 11 vCPU-hours."]}}